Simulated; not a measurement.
{"formula": "SrCrSn(PO4)3", "space_group": "R-3", "property": "band gap and magnetic moments under pressure", "method": {"name": "r²SCAN+U (U = 1 eV on Cr), from cells of slightly less and more volume with the shape and atoms relaxed, at 0 K", "program": "dft", "known_error": "In our tests of r²SCAN on nine mostly stiff crystals without moments, the gap's dE/d ln V was on average 1.0 eV from the measured one and its dE/dP 7 meV per GPa, though a soft crystal's error per GPa can be many times that, and those tests say nothing of a magnet's slopes."}, "notes": ["The slopes leave out spin–orbit coupling, which can change them.", "The remaining notes are on the crystal's structure and ground state.", "In our tests on oxides, the gap in r²SCAN with a U missed measured ones by 0.5 eV on average, and was about as often too wide as too narrow.", "r²SCAN+U can choose the wrong magnetic order, or give one to a crystal that really has none."], "caution": "Some of these results are doubtful; see the notes after them.", "values": {"gap_slope_with_pressure_meV_per_GPa": null, "gap_slope_with_log_volume_eV": null, "least_direct_gap_slope_with_log_volume_eV": null, "log_moment_slope_with_log_volume": -0.02, "hydrostatic_bulk_modulus_GPa": 51.7}, "structure": {"cell": {"a": 8.344, "c": 22.941}, "sites": [["Sr", "3a", 0, 0, 0], ["Sr", "3b", 0, 0, 0.5], ["Cr", "6c", 0, 0, 0.1511], ["Sn", "6c", 0, 0, 0.352], ["P", "18f", 0.004, 0.2916, 0.7522], ["O", "18f", 0.0174, 0.2145, 0.6924], ["O", "18f", 0.0273, 0.8308, 0.5881], ["O", "18f", 0.0703, 0.8489, 0.1986], ["O", "18f", 0.0706, 0.8629, 0.9049]], "relaxed_in": "r²SCAN+U (U = 1 eV on Cr)", "starting_structure": "a calculated one from the Open Quantum Materials Database"}, "ground_state": {"method": "r²SCAN+U", "program": "dft", "energy_above_hull_meV_per_atom": 3, "band_gap_eV": 3.83, "band_gap_with_spin_orbit_eV": 3.82, "magnetic_order": "antiferromagnetic"}, "notes_on_the_results": {"notes": ["With 2% less and more volume (steps of 0.02 in ln V), and the shape and atoms relaxed, in the same magnetic order, the pressure changes by +1.07 and −1.00 GPa, which is a bulk modulus of 51.7 GPa. Each 1% of volume changes a by 0.50% and c by 0.00%.", "The r²SCAN+U gap changes by +80 meV when squeezed and by −90 meV when stretched. Those make no single slope. The squeezed side alone gives a dE/d ln V of −3.98 eV and the stretched side −4.48, and neither counts as a result.", "The least direct gap changes by +78 meV when squeezed and by −93 meV when stretched. Those make no single slope. The squeezed side alone gives a dE/d ln V of −3.91 eV and the stretched side −4.67, and neither counts as a result.", "The integral of the spin density's size, which is 0.18 μB per atom, changes by +0.01% when squeezed and by −0.05% when stretched, so d ln m/d ln V is −0.02."]}, "run_times": {"this_property": ["r²SCAN+U relaxation in a fixed cell, 5 runs (36 atoms, 98 k-points, spin-polarised): from 62 s (2 steps) to 2.2 min (6 steps) on 16 vCPUs (AMD EPYC), summing to 7.8 min.", "r²SCAN+U single point with band energies, 3 runs (36 atoms, 98 k-points, spin-polarised): from 52 s (bands at 31 k-points) to 69 s (bands at 32 k-points) on 16 vCPUs (AMD EPYC), summing to 3.0 min.", "Together these used 2.9 vCPU-hours."]}}